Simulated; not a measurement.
{"formula": "WNi12Zn3", "space_group": "P4/mmm", "property": "electric field gradients and quadrupole couplings", "method": {"name": "r²SCAN", "program": "our DFT code", "known_error": "In our tests on 74 crystals, none a known magnet or with a U, 83 quadrupole couplings lay typically 10% from the measured ones, but small ones can be far off, and in four salts with nearly degenerate d orbitals Fe's Mössbauer splittings were mostly 1.6 to 3 times too large."}, "notes": ["The gradients are for atoms at rest. Vzz is the tensor's principal value of largest size. A coupling is the size of eQVzz/h, for the isotope's tabulated quadrupole moment Q (Stone, IAEA, INDC(NDS)-0833, 2021). A site's number counts its element's sites in the structure's order.", "Spin–orbit coupling is left out, which can move the gradients at and beside W. In our tests it moved some heavy elements' by next to nothing, and Bi's in Bi₂Se₃ by over half.", "We haven't compared a gradient at W with measurement, so the known error doesn't cover it.", "The gradients are those of the magnetic state, whose order, uneven filling of the orbitals or slight distortion can give a site a gradient or an asymmetry that the structure's symmetry forbids. Where it makes a site's atoms differ, the largest is given. An NQR line leaves out the hyperfine field of that order, which would split it.", "The remaining notes are on the crystal's structure and ground state.", "r²SCAN can give a metal moments that are too large, or that the real one lacks, and can choose the wrong order."], "caution": "Some of these results are doubtful; see the notes after them.", "values": {"sites": {"W": {"Vzz_1e21_V_per_m2": 2.08, "asymmetry": 0.0}, "Ni1": {"Vzz_1e21_V_per_m2": -3.73, "asymmetry": 0.0, "isotope": "61Ni", "quadrupole_coupling_size_MHz": 14.6, "highest_NQR_line_MHz": 7.3}, "Ni2": {"Vzz_1e21_V_per_m2": -0.51, "asymmetry": 0.0, "isotope": "61Ni", "quadrupole_coupling_size_MHz": 2.0, "highest_NQR_line_MHz": 1.0}, "Ni3": {"Vzz_1e21_V_per_m2": -0.3, "asymmetry": 0.0, "isotope": "61Ni", "quadrupole_coupling_size_MHz": 1.17, "highest_NQR_line_MHz": 0.586}, "Ni4": {"Vzz_1e21_V_per_m2": -2.58, "asymmetry": 0.21, "isotope": "61Ni", "quadrupole_coupling_size_MHz": 10.1, "highest_NQR_line_MHz": 5.08}, "Ni5": {"Vzz_1e21_V_per_m2": -0.35, "asymmetry": 0.47, "isotope": "61Ni", "quadrupole_coupling_size_MHz": 1.37, "highest_NQR_line_MHz": 0.711}, "Zn1": {"Vzz_1e21_V_per_m2": 0.06, "asymmetry": 0.0, "Vzz_axis": "along c", "isotope": "67Zn", "quadrupole_coupling_size_MHz": 0.187, "highest_NQR_line_MHz": 0.056}, "Zn2": {"Vzz_1e21_V_per_m2": 0.39, "asymmetry": 0.0, "Vzz_axis": "along c", "isotope": "67Zn", "quadrupole_coupling_size_MHz": 1.16, "highest_NQR_line_MHz": 0.348}}}, "structure": {"cell": {"a": 3.556, "c": 14.113}, "sites": [["W", "1a", 0, 0, 0], ["Ni", "1c", 0.5, 0.5, 0], ["Ni", "1d", 0.5, 0.5, 0.5], ["Ni", "2h", 0.5, 0.5, 0.2511], ["Ni", "4i", 0, 0.5, 0.1251], ["Ni", "4i", 0, 0.5, 0.3758], ["Zn", "1b", 0, 0, 0.5], ["Zn", "2g", 0, 0, 0.2533]], "relaxed_in": "r²SCAN", "starting_structure": "a calculated one from the Alexandria database"}, "ground_state": {"method": "r²SCAN", "program": "our DFT code", "energy_above_hull_meV_per_atom": 13, "magnetic_order": "antiferromagnetic", "kind_of_order_is_decided_in_this_method": false}, "notes_on_the_results": {"notes": ["The gradient at Ni1, Ni2, Ni3, Ni4 and Ni5 is less sure than the known error says. In our repeats of gradients over 0.3 × 10²¹ V/m² that passed our other checks, our DFT code's and VASP's sizes differed by over a quarter at 17 of 48 sites of Ni and 12 of 44 of Ir, against 4% of all others.", "At W, Ni1, Ni2, Ni3, Ni4 and Ni5, a coarser mesh of k-points may change the gradient by up to a quarter, or by 0.04 × 10²¹ V/m² where it is small.", "The remaining notes are on the crystal's structure and ground state.", "The magnetic order is undecided, since the lowest states are too close to rank with confidence."]}, "run_times": {"this_property": ["Our DFT code, r²SCAN single point with electric field gradients, 2 runs (32 atoms, spin-polarised): 51 s (128 k-points) and 2.3 min (288 k-points) on 16 vCPUs (AMD EPYC)."]}}